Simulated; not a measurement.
{"formula": "Zr4Ta2In3N3", "space_group": "C2/c", "property": "Bader charges", "method": {"name": "r²SCAN, with Bader's analysis of the density", "program": "our DFT code", "known_error": "In our tests on over 100 crystals, our DFT code's and VASP's mean charges of an element differed by 0.01 e in the median, and by about 0.3 e at most, in perchlorates, where our DFT code's match a calculation with all the electrons."}, "notes": ["A Bader charge is not an oxidation state: in a salt it's usually smaller, and in an alloy it also counts how the atoms share the space.", "Our own script averages the atoms' charges, and gives any maximum of the density on a bond between two like atoms of a non-metal or metalloid to those atoms.", "Electrons between the atoms, as in an electride, count as an atom's unless the density has a maximum there.", "The values leave out spin–orbit coupling."], "values": {"mean_charges_e": {"Zr": 1.49, "Ta": 0.98, "In": -0.73, "N": -1.92}, "mean_basin_volumes_Å3": {"Zr": 14.2, "Ta": 16.9, "In": 24.5, "N": 11.5}}, "structure": {"cell": {"a": 9.657, "b": 5.581, "c": 15.104, "beta": 102.39}, "sites": [["Zr", "8f", 0.1123, 0.0816, 0.0871], ["Zr", "8f", 0.2201, 0.0846, 0.413], ["Ta", "8f", 0.0579, 0.4154, 0.9206], ["In", "4e", 0, 0.8997, 0.25], ["In", "8f", 0.1581, 0.4255, 0.2496], ["N", "4c", 0.25, 0.25, 0], ["N", "8f", 0.0817, 0.2552, 0.4999]], "relaxed_in": "r²SCAN", "starting_structure": "a calculated one from the Open Quantum Materials Database"}, "ground_state": {"method": "r²SCAN", "program": "our DFT code", "energy_above_hull_meV_per_atom": 94, "magnetic_order": "none"}, "run_times": {"this_property": ["Our DFT code, r²SCAN single point with Bader charges (24 atoms, 225 k-points): 66 s on 16 vCPUs (Intel Xeon)."]}}